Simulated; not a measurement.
{"formula": "Sr2PbV2O8", "space_group": "R3m", "property": "relaxed structure and formation energy", "method": {"name": "r²SCAN", "program": "dft", "known_error": "On oxides and halides in our tests, it missed measured formation enthalpies by 0.07 eV per atom and volumes by 1% on average. Its competing phases and elements may have used any of our builds. Put on one zero, their energies agreed within 0.13 meV per atom in nine of ten, but about one magnetic run in fifty ended in another state."}, "notes": ["A learned potential took the relaxation's first steps, and DFT finished it. No distortion of lower symmetry was looked for, except any that an order of spins or orbitals brings, so the crystal may be unstable against one.", "The values with spin–orbit coupling rest on a further run, with no atom moved. All the others leave it out. In our tests on four compounds of Pb, formation energies lay 0.12 eV per atom below measured enthalpies on average without the coupling, and 0.03 below with it.", "The hull is built from a list of measured and predicted phases of these elements, in the same method. Most of those were relaxed by a learned potential and then loosely by DFT, which in a few left the potential's cell as it was.", "In our tests the cohesive energies of 22 transition metals missed by 0.4 eV per atom on average, and a compound carries its elements' errors in proportion.", "Without spin–orbit coupling, which lowers free atoms of Tl, Pb, Bi and Po, the cohesive energy is too high.", "A label such as Sr1 counts that element's sites, in the structure's order.", "The formation energy is relative to fcc Sr (ferromagnetic in r²SCAN, unlike the real metal; the moments lower that metal by about 8 meV per Sr atom), fcc Pb, bcc V and O₂ molecules.", "Our list of phases has no other structure of this formula, so none was compared.", "In our tests on thirteen oxides of pentavalent V, the gap in r²SCAN was from 13% narrower than the measured one to 30% wider, and more often wider.", "With spin–orbit coupling a gap in r²SCAN is usually too narrow, so it needn't be nearer the real one than the gap without."], "structure": {"cell": {"a": 5.637, "c": 20.158}, "sites": [["Sr", "3a", 0, 0, 0], ["Sr", "3a", 0, 0, 0.2007], ["Pb", "3a", 0, 0, 0.4032], ["V", "3a", 0, 0, 0.6061], ["V", "3a", 0, 0, 0.7954], ["O", "3a", 0, 0, 0.5219], ["O", "3a", 0, 0, 0.8792], ["O", "9b", 0.1656, 0.8344, 0.7668], ["O", "9b", 0.1681, 0.8319, 0.301]], "relaxed_in": "r²SCAN", "before_relaxation": {"source": "a calculated one, made by putting other elements into a structure from the Materials Project or the Crystallography Open Database and relaxing it with the learned potential PET-OMat", "space_group": "R3m", "cell": {"a": 5.748, "c": 20.298}, "sites": [["Sr", "3a", 0, 0, 0], ["Sr", "3a", 0, 0, 0.2001], ["Pb", "3a", 0, 0, 0.4021], ["V", "3a", 0, 0, 0.6051], ["V", "3a", 0, 0, 0.7948], ["O", "3a", 0, 0, 0.5199], ["O", "3a", 0, 0, 0.8795], ["O", "9b", 0.1661, 0.8339, 0.7663], ["O", "9b", 0.1675, 0.8325, 0.2999]]}}, "values": {"formation_energy_eV_per_atom": -2.772, "energy_above_hull_meV_per_atom": 4, "cohesive_energy_eV_per_atom": 5.73, "band_gap_eV": 3.86, "gap_is_direct": false, "least_direct_gap_eV": 3.99, "density_g_per_cm3": 5.5, "volume_Å3_per_atom": 14.22, "magnetic_order": "none", "formation_energy_with_spin_orbit_eV_per_atom": -2.744, "band_gap_with_spin_orbit_eV": 3.61, "least_direct_gap_with_spin_orbit_eV": 3.65, "dimensions_of_bonding": 3, "is_polar": true, "nearest_neighbours_Å": {"V–O": 1.69, "Pb–O": 2.39, "Sr–O": 2.43}, "neighbours": {"Sr1": "10 O (1 at 2.43, 3 at 2.60 and 6 at 2.89 Å)", "Sr2": "12 O (3 at 2.60, 3 at 2.61 and 6 at 3.26 Å) [distorted SrO₁₂ icosahedron]", "Pb": "10 O (1 at 2.39, 3 at 2.63 and 6 at 2.88 Å)", "V1 and V2": "4 O at 1.69 to 1.72 Å [VO₄ tetrahedron]", "O1": "1 V at 1.70 Å, 1 Pb at 2.39 Å (V–O–Pb 180°) and 3 Sr at 3.26 Å", "O2": "1 V at 1.69 Å and 4 Sr (1 at 2.43 and 3 at 3.26 Å)", "O3": "1 V at 1.72 Å, 2 Sr at 2.60 and 2.61 Å and 2 Pb at 2.88 Å", "O4": "1 V at 1.71 Å, 3 Sr (1 at 2.60 and 2 at 2.89 Å) and 1 Pb at 2.63 Å"}, "shortest_distances_of_other_pairs_Å": {"Pb–V": 3.46, "Sr–V": 3.48, "Sr–Pb": 3.55, "V–V": 3.82}, "lowest_mixture_of_other_formulas": [{"formula": "Sr3V2O8", "space_group": "R-3m", "share_of_atoms": 0.5, "formation_energy_eV_per_atom": -3.125, "structure_is_from": "the Materials Project"}, {"formula": "Pb4V2O9", "space_group": "Pnma", "share_of_atoms": 0.288, "formation_energy_eV_per_atom": -1.981}, {"formula": "Sr2V2O7", "space_group": "P-1", "share_of_atoms": 0.211, "formation_energy_eV_per_atom": -3.033, "structure_is_from": "the Materials Project"}], "energy_above_that_mixture_meV_per_atom": 4}, "notes_on_the_results": {"notes": ["Through its 10 O, Sr1 shares faces with 4 Sr and 3 Pb, edges with 3 V, and corners with 6 Sr and 4 V. Through its 12 O, Sr2 shares faces with 4 Sr and 4 Pb, and edges with 6 Sr and 6 V. Through its 10 O, Pb shares faces with 7 Sr, edges with 3 V, and corners with 6 Pb and 4 V. Through its 4 O, V1 shares edges with 6 Sr, and corners with 4 Pb. Through its 4 O, V2 shares edges with 3 Sr and 3 Pb, and corners with 4 Sr.", "No moments survive from a start with parallel spins.", "The band gap is indirect, from a point near k = (0.28, 0.28, 0) to the zone-boundary point k = (0, 0.5, 1). The least direct gap lies at a point near k = (0.34, 0.34, 0). Here k is in the reciprocal axes of the conventional cell."]}, "run_times": {"relaxation_and_ground_state": ["r²SCAN single point, 2 runs (13 atoms): 11 s (4×4×4 k-mesh, spin-polarised) and 11 s (36 k-points) on 4 vCPUs (Intel Xeon).", "r²SCAN single point (13 atoms, 245 k-points): 2 s on one H100 GPU.", "r²SCAN relaxation (13 atoms, 4×4×4 k-mesh, 6 steps): 9 s on 4 vCPUs (AMD EPYC 9R45).", "r²SCAN single point with band energies, 3 runs (13 atoms, 4×4×4 k-mesh): from 8 s (bands at 21 k-points) to 18 s (bands at 52 k-points) on 4 vCPUs, summing to 35 s.", "r²SCAN+SOC single point with band energies (13 atoms, 36 k-points, bands at 12 k-points): 42 s on 4 vCPUs (Intel Xeon Platinum 8259CL).", "r²SCAN+SOC single point with band energies (13 atoms, 36 k-points, with a search for the band edges over many further k-points): 3 s on one H100 GPU.", "Together these used 7.2 vCPU-minutes and 5 s of an H100."]}}